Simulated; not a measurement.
{"formula": "LiTlSe2", "space_group": "I-42d", "property": "effective masses", "method": {"name": "r²SCAN+rVV10 without spin–orbit coupling or phonons, as the bare bands' conductivity masses, averaged over each edge's carriers at 300 K", "program": "The DFT code and BoltzTraP2 26.3.1", "known_error": "In our tests against HSE06 with spin–orbit coupling, r²SCAN's mean masses were 8% off for the electrons of 12 semiconductors and 13% off for the holes of nine, which were mostly too light."}, "notes": ["A carrier's mass is the harmonic mean over directions.", "The distance to the next band is the least at one k-point, among the states within 0.1 eV of the edge.", "Spin–orbit coupling on its heavy atoms can change the masses markedly.", "The remaining notes are on the crystal's structure and ground state.", "Without spin–orbit coupling, a narrow gap in r²SCAN+rVV10 of a compound of Sb, Te, Hg or Tl can be too wide as well as too narrow.", "With spin–orbit coupling a gap in r²SCAN+rVV10 is usually too narrow, so it needn't be nearer the real one than the gap without."], "values": {"electron_mass_mₑ": 0.23, "electron_masses_by_direction_mₑ": {"in the ab plane": 0.22, "along c": 0.27}, "electron_density_of_states_mass_mₑ": 0.22, "effective_density_of_conduction_states_at_300_K_per_cm3": 2.5e+18, "conduction_bottom_at": "Γ", "distance_to_the_next_conduction_band_eV": 1.19, "hole_mass_mₑ": 0.89, "hole_masses_by_direction_mₑ": {"in the ab plane": 0.88, "along c": 0.91}, "hole_density_of_states_mass_mₑ": 1.7, "effective_density_of_valence_states_at_300_K_per_cm3": 5.8e+19, "valence_top_at": "Γ", "distance_to_the_next_valence_band_eV": 0.0}, "structure": {"cell": {"a": 5.971, "c": 12.015}, "sites": [["Li", "4a", 0, 0, 0], ["Tl", "4b", 0, 0, 0.5], ["Se", "8d", 0.2297, 0.25, 0.125]], "relaxed_in": "r²SCAN+rVV10", "starting_structure": "a calculated one, made by putting other elements into a structure from the Materials Project or the Crystallography Open Database and relaxing it with the learned potential PET-OMat"}, "ground_state": {"method": "r²SCAN+rVV10", "program": "dft", "energy_above_hull_meV_per_atom": 0, "magnetic_order": "none"}, "run_times": {"this_property": ["r²SCAN+rVV10 single point with band energies (8 atoms, 75 k-points, bands at 30 k-points): 11 s on 4 vCPUs (AMD EPYC).", "r²SCAN+rVV10 single point with band energies, 5 runs (8 atoms, 75 k-points): from 9 s (bands at 147 k-points) to 16 s (bands at 320 k-points) on 16 vCPUs (AMD EPYC), summing to 62 s.", "BoltzTraP2, band interpolation and Boltzmann transport (8 atoms, 4 bands, 661 irreducible k-points): 15 s on 4 vCPUs (AMD EPYC).", "Together these used 18 vCPU-minutes."]}}